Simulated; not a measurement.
{"material": "amorphous Al₄₂Ba₃₄B₂₄ oxynitride with 11% N", "nominal_atomic_percent": {"Al": 18.58, "B": 10.62, "Ba": 15.04, "N": 6.13, "O": 49.63}, "how_its_cells_were_made": "The learned potential PET-MAD-S 1.6 cooled 6 melts of about 100 atoms (starting temperature 3700 to 4400 K) at 100 to 120 K/ps, with its pressure corrected to DFT's, to 45% of their starting temperature, and then to 300 K in a few ps. VASP, in r²SCAN+rVV10 without spin, then relaxed each glass's atoms and volume at 0 K. Springs kept the hot anions from pairing. So fast a quench leaves more disorder than a real glass has, and the composition may really crystallise or unmix.", "caution": "Some of these results are doubtful; see the notes after them.", "cell": "Number 4 of 6. One cell's values scatter about the glass's.", "atoms_in_the_cell": {"Al": 19, "B": 11, "Ba": 15, "N": 6, "O": 51}, "structure": {"method": "A learned potential's quench, last relaxed in r²SCAN+rVV10 by our DFT code.", "cubic_cell_side_angstrom": 11.449, "positions_angstrom": {"Al": [[11.18, 5.41, 7.24], [5.89, 6.37, 3.83], [3.15, 1.09, 3.56], [11.38, 3.93, 1.15], [7.31, 6.28, 10.17], [0.24, 11.31, 4.5], [2.47, 7.17, 7.34], [10.07, 4.23, 4.36], [9.55, 4.66, 9.86], [4.91, 3.52, 11.09], [2.99, 7.42, 3.92], [0.43, 8.88, 2.78], [4.73, 5.47, 8.42], [4.94, 0.92, 1.84], [4.53, 3.9, 2.56], [4.55, 6.25, 11.28], [2.38, 5.71, 1.54], [2.47, 2.41, 0.88], [6.64, 4.3, 7.45]], "B": [[8.12, 0.17, 9.96], [6.5, 0.81, 10.95], [2.48, 9.54, 9.14], [7.9, 5.56, 5.3], [6.64, 10.8, 5.47], [8.28, 10.99, 3.35], [9.25, 7.24, 8.42], [7.13, 2.76, 9.45], [1.69, 1.34, 7.61], [6.58, 5.62, 1.23], [9.45, 1.59, 4.08]], "Ba": [[9.63, 2.25, 7.28], [2.56, 4.34, 5.46], [2.8, 9.66, 0.76], [6.09, 2.42, 4.85], [5.99, 8.83, 8.42], [1.49, 3.6, 9.48], [2.99, 9.99, 5.71], [6.11, 8.93, 1.88], [9.62, 6.61, 1.78], [11.21, 10.33, 8.12], [9.41, 8.42, 5.34], [0.71, 7.28, 10.47], [4.42, 0.97, 8.68], [10.44, 11.1, 0.76], [8.1, 2.98, 1.18]], "N": [[6.25, 2.29, 10.52], [3.09, 7.02, 0.46], [7.65, 10.9, 4.66], [6.88, 6.51, 2.27], [9.06, 6.45, 9.64], [5.32, 4.86, 0.97]], "O": [[2.16, 8.81, 3.21], [5.28, 4.73, 3.93], [3.69, 2.7, 3.88], [10.23, 6.88, 7.45], [3.77, 9.89, 9.29], [8.96, 5.59, 4.44], [8.89, 2.8, 4.37], [1.98, 8.69, 8.11], [3.49, 2.44, 10.9], [1.86, 0.53, 4.51], [0.02, 10.1, 5.7], [2.53, 5.89, 3.26], [4.26, 4.87, 10.0], [10.65, 4.33, 8.53], [4.92, 4.34, 7.1], [10.14, 4.15, 11.4], [6.8, 2.63, 8.08], [10.84, 7.75, 3.54], [5.93, 7.28, 10.67], [5.63, 0.17, 0.44], [8.3, 3.41, 9.66], [4.74, 7.72, 3.81], [5.72, 10.81, 6.36], [0.02, 10.61, 2.92], [10.59, 4.04, 2.7], [8.36, 10.02, 2.45], [6.97, 6.56, 5.27], [0.81, 5.4, 0.84], [0.18, 8.75, 1.0], [3.09, 1.02, 1.74], [10.52, 1.18, 4.77], [2.97, 3.93, 1.61], [4.69, 0.11, 3.42], [9.2, 0.11, 9.23], [1.4, 5.81, 7.72], [11.1, 4.42, 5.77], [2.53, 2.43, 7.46], [4.05, 6.97, 8.06], [8.86, 0.82, 3.05], [6.76, 11.38, 9.67], [5.63, 2.48, 2.12], [0.76, 2.43, 0.67], [1.49, 9.86, 10.07], [8.02, 0.66, 11.3], [7.8, 4.49, 6.2], [6.53, 5.56, 8.69], [2.6, 7.33, 5.64], [7.57, 5.37, 0.21], [8.57, 8.38, 8.15], [2.21, 0.07, 7.54], [0.4, 1.53, 8.07]]}}, "density": {"method": "The volume that VASP's r²SCAN+rVV10 gave after the learned potential's quench.", "known_error": "It was 4% from the measured density (root mean square) in 45 oxide glasses and dense films.", "g_per_cm3": 3.97}, "thermal_conductivity": {"method": "Calculated by the harmonic theory of Allen and Feldman, in r²SCAN+rVV10 without spin, by our plane-wave PAW DFT code. That relaxed the cell's atoms again at its volume, to 0.003 eV/Å, and found its force constants by perturbation theory, at 500 eV and Γ. They were interpolated to 4×4×4 wavevectors, with the long-ranged forces of the Born charges. A mode's diffusivity sums its couplings to the others by the heat flux, and we gave that sum's delta function a Gaussian's standard deviation of 1.2 meV, which is four spacings of the lower half of the modes. The modes have Bose–Einstein statistics, and the structure is frozen at every temperature. Anharmonicity, the long free paths of sound waves, any electrons' heat and a film's interfaces are left out.", "known_error": "It usually reads low, and it failed its check on films. For about 55 bulk oxide glasses at room temperature, it gave a median 0.8 of the measured value, and 0.65 to 1.1 for eight in ten. About a quarter of those were measured as diffusivities, which we multiplied by our own heat capacities. For 19 oxide and nitride films the median was 0.8 too, but that range was 0.5 to 1.6, and it predicted the changes between one laboratory's films no better than assuming none. In–Zn and In–Ga–Zn oxides read 0.45 to 0.75, and no oxide of Hf or Zr could be checked. Other temperatures are nearly unchecked, and the cold values can be much lower still, as Si₃N₄'s was at 100 K.", "at_300_k_w_per_m_k": 0.537, "along_x_y_and_z_at_300_k_w_per_m_k": [0.579, 0.416, 0.617], "by_temperature_w_per_m_k": {"100 K": 0.306, "150 K": 0.4, "200 K": 0.462, "250 K": 0.506, "300 K": 0.537, "400 K": 0.578, "500 K": 0.601, "600 K": 0.616}}, "dielectric_response": {"method": "Perturbation theory in r²SCAN+rVV10 by our DFT code, on a shifted 2×2×2 mesh, with the ions' part from the harmonic modes at Γ. One soft mode can dominate that part in a cell.", "known_error": "These weren't themselves checked against measurements. In 356 oxide cells both constants were a median 2% above those of a method in VASP, whose static constant erred by about 25% against measured oxides. That one was 1.6 to 1.8 times too high for five of nine films with much La or Zr, and only 0.4 to 0.6 of the four highest measured constants, those of Nb₂O₅, SrTa₂O₆, LaLuO₃ and a bismuth borate.", "electronic_dielectric_constant": 3.0, "static_dielectric_constant": 10.3, "mean_born_charges_e": {"Al": 2.53, "B": 1.97, "Ba": 2.65, "N": -2.14, "O": -1.89}}, "notes_on_the_results": {"caution": ["In this cell, as last relaxed in r²SCAN+rVV10 by our DFT code, boron has only two neighbours within 2 Å at 1 of 11 sites. The learned potential's fast quench often leaves such atoms, which a real glass needn't have. In r²SCAN+rVV10, cells with them typically have a harmonic mode at 1,800 to 2,100 cm⁻¹, which cells without them lack."]}, "run_times": ["r²SCAN+rVV10 relaxation, perturbation theory with a field and Allen–Feldman sums in our DFT code (102 atoms): 477 s on 16 vCPUs (AMD EPYC)."]}